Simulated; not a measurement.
{"formula": "CuPd2Te6", "space_group": "P-31m", "property": "plasma frequency and Fermi velocity", "method": {"name": "r²SCAN+rVV10", "program": "The DFT code and BoltzTraP2 26.3.1", "known_error": "In our tests on 28 metals, its plasma frequencies missed the measured ones by 13% in the median and were mostly too high, most of all in the magnets Fe and FeSn, at 1.7 and 2.6 times the measured."}, "notes": ["BoltzTraP2 interpolated the bands from 2048 irreducible k-points. The sums over the Fermi surface are at 300 K, without spin–orbit coupling. The plasma frequency is Drude's, unscreened. All electrons are taken to have one mean free path λ, which isn't calculated. Correlations that make electrons heavier are left out."], "values": {"plasma_frequency_eV": 5.22, "rms_fermi_velocity_1e5_m_per_s": 7.01, "resistivity_times_mean_free_path_1e-16_ohm_m2": 13.5, "lowest_plasma_frequency_eV": 5.2, "highest_plasma_frequency_eV": 5.25, "resistivity_times_mean_free_path_along_best_axis_1e-16_ohm_m2": 13.4, "resistivity_times_mean_free_path_along_worst_axis_1e-16_ohm_m2": 13.6}, "structure": {"cell": {"a": 6.971, "c": 5.138}, "sites": [["Cu", "1a", 0, 0, 0], ["Pd", "2c", "1/3", "2/3", 0], ["Te", "6k", 0.3324, 0, 0.2689]], "relaxed_in": "r²SCAN+rVV10", "starting_structure": "a calculated one from the Alexandria database"}, "ground_state": {"method": "r²SCAN+rVV10", "program": "dft", "energy_above_hull_meV_per_atom": 11, "magnetic_order": "none"}, "notes_on_the_results": {"notes": ["The plasma frequency is 5.20 eV in the ab plane and 5.25 along c, with a root mean square of 5.22. On their own k-mesh, these sums have 0.51 states per eV and atom at the Fermi level.", "The resistivity times λ is 13.6 × 10⁻¹⁶ Ω m² in the ab plane and 13.4 along c, with a harmonic mean of 13.5."]}, "run_times": {"this_property": ["r²SCAN+rVV10 single point with band energies, 10 runs (9 atoms, 288 k-points): from 9 s (bands at 56 k-points) to 30 s (bands at 880 k-points) on 16 vCPUs (AMD EPYC), summing to 3.1 min.", "BoltzTraP2, band interpolation and Boltzmann transport, 5 runs (9 atoms): from 6 s (7 bands, 56 irreducible k-points) to 30 s (8 bands, 2,048 irreducible k-points) on 4 vCPUs (AMD EPYC), summing to 63 s.", "Together these used 54 vCPU-minutes."]}}